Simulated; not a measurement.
{"fragment": "W(CH3)6", "formula": "WC6H18", "face": "W(110)", "about": "Part of a network of reactions for the thermal atomic layer deposition of W on itself. The slab was cut from the crystal at rev-vdW-DF2's lattice (a = 3.172 Å), and is 6.7 Å thick, with its lowest 50% of atoms held. In rev-vdW-DF2's tests of this slab with Cl, CO and an adatom, a finer k-mesh than the energies' moved an energy of adsorption by up to 0.04 eV (2.1%), a wider cell (where the site was the same) by 0.010 eV (0.5%), and more held layers by 0.02 eV (0.8%), where the percentages are of those energies' mean size.", "method": "Plane-wave PAW DFT. rev-vdW-DF2 made the structures and vibrations, from starts that learned potentials proposed, and r²SCAN+rVV10, optB88-vdW and RPBE are single points on those structures. optB88-vdW is close kin to rev-vdW-DF2, so their agreement shows little, and RPBE has no dispersion, so it binds large fragments too weakly. A star marks what is adsorbed. Each fragment is alone in its cell on a clean face, where a film that grows is crowded and rough. Energies are electronic, with no zero-point energy unless they say so. The slab is W64, with its lowest 32 atoms held, in a cell of 1.14 nm² by 27.5 Å, with a dipole correction. Its k-mesh is 3×3 for structures and 3×3 for energies, which are extrapolated from a Gaussian smearing of 0.2 eV. Each energy had a search for lower electronic states. rev-vdW-DF2's also tested for a magnet, and the other methods have spin only where it found one. Free molecules and solids were relaxed in rev-vdW-DF2 too, in cells and meshes of their own, and each method has one cutoff for them and the slab. Atoms count as bonded within 1.22 times the sum of their covalent radii plus 0.1 Å, and hollows of different stacking aren't told apart. Wavenumbers are with the slab held still, so by the reduced mass the stretch of a bond to one of its atoms is too low, by up to about half where that atom is much the lighter.", "search": "The learned potential PET-MAD relaxed 112 starts, which were made by bringing the free molecule down onto the face, so a form that lies behind a barrier isn't among them. It then tried 96 changes to the lowest. Another learned potential relaxed 144 more starts. DFT relaxed 5 of the proposed structures. Its metal stayed off the slab. ", "known_errors": ["Against 9 binding energies of H, O and small molecules on Ru, Rh and Ir, derived from measurements, the mean absolute error was 0.33 eV (29% of the mean size) in rev-vdW-DF2, 0.49 (43%) in r²SCAN+rVV10, 0.33 (29%) in optB88-vdW and 0.29 (25%) in RPBE. In rev-vdW-DF2, all of them were too strong. RPBE's error is mostly that of NH₃ and two alkanes, which it binds too weakly or not at all. In rev-vdW-DF2, 7 differences between them of over 0.2 eV (0.61 on average) were 25% off, and 100% had the right sign. So rev-vdW-DF2 missed our pass mark (0.2 eV and 25%, with differences under 50% off and 85% right in sign). Trends between faces are barely tested. No measured case had a halogen, a precursor or a large ligand, or was on Mo or a compound.", "In all 26 whole reactions that were checked against tabulated enthalpies (of metal halides, carbonyls and RuO₄), all four methods put the way from the gaseous precursor to the film too far uphill, by a mean 1.6 to 1.9 eV a molecule (47% to 57% of the mean size). Their spread doesn't show this error, and how it's shared among the steps is unknown.", "A random 75 early fragments were searched again, about three times as hard and from another seed. In rev-vdW-DF2 that found a state over 0.1 eV lower (3% of a mean formation energy) in 6 of them, by at most 0.8 eV. The larger ones among them had had about 50 to 65 starts on PET-MAD, where later ones have 112."], "first_starts_that_became_something_else_on_PET-MAD": {"W(CH3)5* + CH3*": 9}, "adsorption_energy_eV": {"reaction": "W(CH3)6(g) → W(CH3)6*", "rev-vdW-DF2": -0.84, "r²SCAN+rVV10": -1.05, "optB88-vdW": -0.88, "RPBE": 0.32, "range": "1.37 eV, 177% of their mean size (0.21 eV without RPBE)", "signs": "differ, but only by RPBE's"}, "formation_energy_eV": {"reaction": "W(solid) + 6 CH4(g) → W(CH3)6* + 3 H2(g)", "rev-vdW-DF2": 6.4, "r²SCAN+rVV10": 6.45, "optB88-vdW": 6.12, "RPBE": 8.13, "range": "2.01 eV, 30% of their mean size (0.33 eV without RPBE)", "signs": "agree"}, "desorption": {"about": "Whole, by detailed balance with an ideal gas, assuming that every collision sticks with no barrier, on 15 sites a nm². It may react sooner. The adsorbate's atoms vibrate harmonically on a rigid slab, with imaginary modes and those under 50 cm⁻¹ raised to that, which understates the entropy of what is loosely bound.", "°C": [200, 300, 400], "rev-vdW-DF2_zero_point_change_on_adsorbing_eV": -0.07, "free_energy_of_adsorption_at_10_Pa_eV": {"rev-vdW-DF2": [0.36, 0.61, 0.86], "r²SCAN+rVV10": [0.15, 0.4, 0.65], "optB88-vdW": [0.32, 0.57, 0.82]}, "log10_rate_constant_per_s": {"rev-vdW-DF2": [7.5, 9.0, 10.0], "r²SCAN+rVV10": [5.2, 7.1, 8.4], "optB88-vdW": [7.1, 8.7, 9.7], "range": [2.3, 1.9, 1.6]}, "unbound_at_this_structure_or_too_weakly_bound_for_a_rate_in": ["RPBE"]}, "in_rev-vdW-DF2": {"bonded": "H to 1 W (×2)", "bonds_to_the_slab_Å": {"H8–W(s)": [2.09], "H24–W(s)": [2.13]}, "own_bonds_Å": {"W1–C2": 2.16, "W1–C6": 2.2, "W1–C10": 2.12, "W1–C14": 2.13, "W1–C18": 2.14, "W1–C22": 2.2}, "bader_charge_e": -0.12, "bader_charges_e": {"W1": 2.0, "C2": -0.31, "C6": -0.35, "C10": -0.38, "C14": -0.37, "C18": -0.37, "C22": -0.34}, "work_function_eV": {"clean": 5.02, "with_it": 3.93}, "d_band_centre_of_the_bonded_atoms_when_clean_eV": 0.0, "largest_move_of_a_slab_atom_Å": 0.05, "wavenumbers_cm-1": "18 22 40 49 69 87 96 110 118 154 182 184 207 216 225 244 278 298 358 389 406 428 445 487 489 497 532 562 600 622 637 653 662 711 715 726 784 898 915 1085 1113 1161 1165 1174 1192 1316 1341 1345 1348 1362 1367 1375 1378 1382 1386 1392 1399 2558 2616 2786 2904 2907 2914 2917 2925 2932 2985 2985 2987 2996 3009 3015 3020 3021 3027", "poses_and_their_eV_above_it_on_the_structures_mesh": [["H to 1 W (×2)", 0.0], ["no bond to the slab", 0.02], ["H to 1 W", 0.07]], "structure_Å": "W1 0.00 0.00 4.55; C2 -0.03 -1.97 3.67; H3 0.04 -2.02 2.56; H4 0.79 -2.58 4.07; H5 -0.99 -2.45 3.96; C6 -1.30 0.32 2.81; H7 -2.35 0.08 3.02; H8 -0.92 -0.37 1.99; H9 -1.19 1.39 2.56; C10 -1.62 1.14 5.32; H11 -1.85 2.07 4.77; H12 -2.54 0.53 5.38; H13 -1.32 1.40 6.35; C14 1.61 1.11 5.40; H15 1.26 1.38 6.41; H16 2.52 0.50 5.49; H17 1.87 2.04 4.86; C18 0.00 -1.28 6.27; H19 -0.05 -0.62 7.15; H20 0.93 -1.87 6.34; H21 -0.85 -1.97 6.30; C22 1.38 0.33 2.87; H23 2.43 0.15 3.13; H24 1.09 -0.38 2.04; H25 1.25 1.39 2.59; W(s) -1.36 0.24 0.05; W(s) 1.43 0.24 0.04"}, "run_times": ["a search for a fragment's poses with the learned potential PET-MAD (89 atoms): 1,206 s on 16 vCPUs (Intel Xeon).", "relaxations with a learned potential, and not DFT (89 atoms): 23 s on one shared H100.", "rev-vdW-DF2 relaxation of a slab, 6 runs (64 to 89 atoms): 78 to 3,862 s each on 16 vCPUs (AMD EPYC, Intel Xeon).", "rev-vdW-DF2 single point on a slab, with a search for lower electronic states, 3 runs (64 to 89 atoms): 57 to 459 s each on 16 vCPUs (AMD EPYC, Intel Xeon).", "r²SCAN+rVV10 single point on a slab, with a search for lower electronic states, 2 runs (64 to 89 atoms): 232 to 392 s each on 16 vCPUs (Intel Xeon).", "optB88-vdW single point on a slab, with a search for lower electronic states, 2 runs (64 to 89 atoms): 48 to 95 s each on 16 vCPUs (AMD EPYC, Intel Xeon).", "RPBE single point on a slab, with a search for lower electronic states, 2 runs (64 to 89 atoms): 58 to 63 s each on 16 vCPUs (Intel Xeon).", "rev-vdW-DF2 force constants of an adsorbate by finite differences in the DFT code, 5 runs (89 atoms): 1,311 to 2,487 s each on 16 vCPUs (AMD EPYC, Intel Xeon)."]}